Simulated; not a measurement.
{"formula": "LiBaAsF6", "space_group": "P312", "property": "orbital make-up of the electronic states", "method": {"name": "r²SCAN, with Löwdin's projections of the states", "program": "our DFT code", "known_error": "In our tests on 61 crystals, our DFT code and VASP agreed within 0.05 eV on a centre and 1 point on a share nine times in ten, but another choice of orbitals often changes a share by 10 to 60% of itself, and typically moves a centre by 0.1 eV, or by 0.3 for an early metal's d and 0.7 for a metal's p."}, "notes": ["Our DFT code projects the states on free atoms' orbitals, made orthogonal by Löwdin's method, and our own script averages over energy, so counts and shares are approximate.", "A shell's centre is the mean energy of the middle 80% of its filled states, over all its element's atoms, and its marks are the means around their 10% and 90% points. Its count includes its share of the bonds, so a formally empty shell has one too.", "What a shell has below the lowest energy that is counted, as in the 2s bands of N, O and F, is left out, so its count can be short.", "Energies are from the valence-band top, and states are counted down to −12 eV, or −17 for Ba 5p and As 4s. A shell may have gaps between its marks, so its centre is a mean and needn't be a level. Weight in a distant band can pull a mark far out, and the centre too.", "The shares of the highest filled and the lowest empty state are means over any states that are degenerate with them. Those within 0.3 eV can differ, since a flatter band nearby can outweigh that state.", "The rest of the states lies in shells that aren't named, such as most elements' outer s, or in no orbital, as between the atoms. Most metals' empty p shells aren't projected on, so their neighbours' counts and shares take in part of that weight.", "The empty d shell of Ba is projected on for the shares, and not for the counts.", "The d shell of Ba is wide enough to take in part of the neighbours' states, so its weight in the filled states can be too high.", "These states are calculated without spin–orbit coupling, which would split Ba 5p.", "The remaining notes are on the crystal's structure and ground state.", "The gap of a halide in r²SCAN is typically 25 to 35% too narrow, by our tests."], "values": {"filled_shells": {"Ba 5p": {"electrons_per_atom": 5.9, "centre_eV": -10.81, "lower_mark_eV": -11.0, "upper_mark_eV": -9.4}, "As 4s": {"electrons_per_atom": 1.8, "centre_eV": -7.09, "lower_mark_eV": -10.7, "upper_mark_eV": -0.1}, "As 4p": {"electrons_per_atom": 1.2, "centre_eV": -5.49, "lower_mark_eV": -5.7, "upper_mark_eV": -5.2}, "F 2p": {"electrons_per_atom": 5.7, "centre_eV": -3.66, "lower_mark_eV": -5.5, "upper_mark_eV": -2.6}}, "shares_within_0.3_eV_of_the_valence_band_top_percent": {"F 2p": 65, "As 4s": 30, "Ba 5d": 2, "the rest": 4}, "shares_within_0.3_eV_of_the_conduction_band_bottom_percent": {"As 4p": 55, "F 2p": 16, "Ba 5d": 5, "the rest": 24}, "shares_of_the_highest_filled_state_percent": {"F 2p": 65, "As 4s": 32, "Ba 5d": 1, "the rest": 2}, "shares_of_the_lowest_empty_state_percent": {"As 4p": 52, "F 2p": 16, "Ba 5d": 4, "the rest": 29}}, "structure": {"cell": {"a": 5.388, "c": 5.624}, "sites": [["Li", "1a", 0, 0, 0], ["Ba", "1d", "1/3", "2/3", 0.5], ["As", "1e", "2/3", "1/3", 0], ["F", "6l", 0.3319, 0.0432, 0.7938]], "relaxed_in": "r²SCAN", "starting_structure": "a calculated one from the Alexandria database"}, "ground_state": {"method": "r²SCAN", "program": "our DFT code", "energy_above_hull_meV_per_atom": 132, "magnetic_order": "none"}, "notes_on_the_results": {"notes": ["The highest energy at which Ba 5p holds most of the states is −10.71 eV, and the next band begins 0.50 eV above that."]}, "run_times": {"this_property": ["Our DFT code, r²SCAN single point with density of states, 2 runs (9 atoms, 180 k-points, 1,440-point k-mesh for the density of states): 7 s each on 16 vCPUs (AMD EPYC).", "Of these, the runs added for the analysis of the shells (methods run: r²SCAN) used 1.9 vCPU-minutes.", "Of these, the runs added for the analysis of the band edges (methods run: r²SCAN) used 1.9 vCPU-minutes.", "A calculation may also rest on runs that weren't added for it."]}}